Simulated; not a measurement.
{"formula": "CaWO4", "space_group": "I4_1/a", "property": "relaxed structure and ground state", "method": {"name": "vdW-DF-cx", "program": "VASP 6.6.1", "in_general": "The crystal is relaxed with density functional theory in VASP, a plane-wave PAW code, using vdW-DF-cx, a nonlocal van der Waals functional, with spin. DFT starts from a learned potential's guess (PET-MAD or PET-OMat) where that lies near the starting structure, and from the starting structure too where the guess goes far. A few collinear magnetic orders are tried wherever a moment survives, and the relaxation keeps the starting symmetry unless such an order lowers it. All this is at 0 K, for perfectly ordered crystals, without zero-point energy, spin–orbit coupling or a Hubbard U. VASP gives the energies, forces and stresses, and our own optimiser moves the atoms and the cell, with the stress corrected for the finite cutoff."}, "structure": {"origin_choice": 2, "cell": {"a": 5.231, "c": 11.291}, "sites": [["Ca", "4a", 0, 0.25, 0.125], ["W", "4b", 0, 0.25, 0.625], ["O", "16f", 0.156, 0.0076, 0.7118]], "relaxed_in": "vdW-DF-cx", "starting_structure": "a measured one from the Crystallography Open Database", "before_relaxation": {"space_group": "I4_1/a", "origin_choice": 2, "cell": {"a": 5.243, "c": 11.374}, "sites": [["Ca", "4a", 0, 0.25, 0.125], ["W", "4b", 0, 0.25, 0.625], ["O", "16f", 0.1488, 0.0038, 0.7159]]}}, "values": {"volume_Å3_per_atom": 12.87, "density_g_per_cm3": 6.19, "formation_energy_eV_per_atom": -2.753, "band_gap_eV": 4.06, "least_direct_gap_eV": 4.06, "magnetic_order": "none"}, "measured": ["Measured at an unlisted temperature: a = 5.243 Å and c = 11.374 Å (Hazen et al., Journal of Physics and Chemistry of Solids, 1985; COD 9009627). The relaxed volume is 1.2% smaller. In the measured cell, the relaxed fractional coordinates put every atom within 0.07 Å of its measured place."], "notes_on_the_results": {"notes": ["Relaxed CaWO₄: space group I4_1/a, 12 atoms in the primitive cell, 12.87 Å³ per atom, 6.19 g/cm³", "Neighbours: Ca has 8 O (4 at 2.42 and 4 at 2.45 Å) [CaO₈ triangular dodecahedron]. W has 4 O at 1.80 Å [WO₄ tetrahedron, angles 107 to 114°]. O has 1 W at 1.80 Å and 2 Ca at 2.42 and 2.45 Å. The shortest Ca–W distance is 3.70 Å, Ca–Ca 3.85 Å and W–W 3.85 Å.", "Formation energy: −2.753 eV per atom, from fcc Ca (space group Fm-3m), bcc W (space group Im-3m) and O₂ molecules.", "Magnetism: no moments survive from a start with parallel spins.", "Band gap (vdW-DF-cx): 4.06 eV, direct, at Γ."]}, "run_times": {"this_calculation": ["VASP, vdW-DF-cx single point, 2 runs (12 atoms): 56 s (32 k-points, spin-polarised, light settings) and 69 s (128 k-points) on 16 vCPUs (AMD EPYC).", "The learned potential PET-OMat, finite-difference Hessian to precondition DFT's relaxation (12 atoms): 9 s on 4 vCPUs (AMD EPYC).", "VASP, vdW-DF-cx relaxation (12 atoms, 32 k-points, 4 steps): 2.0 min on 16 vCPUs (AMD EPYC).", "VASP, vdW-DF-cx single point with band energies (12 atoms, 75 k-points, bands at 83 k-points): 2.5 min on 16 vCPUs (Intel Xeon).", "Together these used 1.8 vCPU-hours."]}}